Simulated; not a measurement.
{"formula": "Ba2AuO2Br", "space_group": "R-3m", "property": "effective masses", "method": {"name": "r²SCAN+rVV10 without spin–orbit coupling or phonons, as the bare bands' conductivity masses, averaged over each edge's carriers at 300 K", "program": "The DFT code and BoltzTraP2 26.3.1", "known_error": "We have no test on bands as narrow as its holes', whose masses depend strongly on the functional, and whose real carriers often hop as small polarons, while in our tests the electrons' masses of 12 semiconductors were 8% off HSE06's."}, "notes": ["A carrier's mass is the harmonic mean over directions.", "The distance to the next band is the least at one k-point, among the states within 0.1 eV of the edge.", "Spin–orbit coupling on its heavy atoms can change the masses markedly.", "Values are capped at 50 mₑ. A heavier mass is only rough, and the interpolation's noise can make it far too light.", "Coordinates of k are in the reciprocal axes of the conventional cell.", "The remaining notes are on the crystal's structure and ground state.", "In our tests on compounds of Rh, Ir, Pd, Pt or Au with oxygen or a halogen, the gap in r²SCAN+rVV10 was typically 30 to 50% narrower than HSE06's, which may itself be too wide.", "With spin–orbit coupling a gap in r²SCAN+rVV10 is usually too narrow, so it needn't be nearer the real one than the gap without."], "values": {"electron_mass_mₑ": 0.7, "electron_masses_by_direction_mₑ": {"in the ab plane": 0.5, "along c": 3.1}, "electron_density_of_states_mass_mₑ": 1.9, "effective_density_of_conduction_states_at_300_K_per_cm3": 6.4e+19, "conduction_bottom_at": "zone-boundary point k = (0.5, 0, 0.5)", "distance_to_the_next_conduction_band_eV": 1.65, "hole_mass_mₑ": 7.7, "hole_masses_by_direction_mₑ": {"in the ab plane": 5.3, "along c": "over 50"}, "hole_density_of_states_mass_mₑ": 19, "effective_density_of_valence_states_at_300_K_per_cm3": 2.2e+21, "valence_top_at": "zone-boundary point k = (0.5, 0, 0.5)", "distance_to_the_next_valence_band_eV": 0.02}, "structure": {"cell": {"a": 4.317, "c": 29.646}, "sites": [["Ba", "6c", 0, 0, 0.2462], ["Au", "3a", 0, 0, 0], ["O", "6c", 0, 0, 0.0674], ["Br", "3b", 0, 0, 0.5]], "relaxed_in": "r²SCAN+rVV10", "starting_structure": "a calculated one, made by putting other elements into a structure from the Materials Project or the Crystallography Open Database and relaxing it with the learned potential PET-OMat"}, "ground_state": {"method": "r²SCAN+rVV10", "program": "dft", "energy_above_hull_meV_per_atom": 10, "magnetic_order": "none"}, "notes_on_the_results": {"notes": ["Holes, whose edge lies at the zone-boundary point k = (0.5, 0, 0.5): 5.31 mₑ in the ab plane and 92 along c, with a harmonic mean of 7.74. Their density-of-states mass, with all bands and valleys, is 19.5 mₑ. At the edge's own wavevector, the next band lies 0.26 eV lower. Among the states within 0.1 eV of the edge, that vertical distance falls to about 0.02 eV."]}, "run_times": {"this_property": ["r²SCAN+rVV10 single point with band energies (6 atoms, 64 k-points, bands at 48 k-points): 7 s on 4 vCPUs (Intel Xeon).", "r²SCAN+rVV10 single point with band energies, 4 runs (6 atoms, 64 k-points): from 6 s (bands at 187 k-points) to 13 s (bands at 320 k-points) on 16 vCPUs, summing to 37 s.", "BoltzTraP2, band interpolation and Boltzmann transport (6 atoms, 3 bands, 464 irreducible k-points): 6 s on 4 vCPUs (AMD EPYC).", "Together these used 11 vCPU-minutes."]}}